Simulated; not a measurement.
{"formula": "BaIr2Si2", "space_group": "Fddd", "property": "band gap", "method": {"name": "HSE06, without phonons or spin–orbit coupling", "program": "dft", "known_error": "In our tests HSE06 closed several narrow gaps, of up to 0.3 eV, and an optical one of 0.75 eV. A zero can also be false where the real crystal has a lower symmetry."}, "caution": "The crystal's structure or ground state is in some doubt; see the notes after the results.", "values": {"band_gap_eV": 0.0, "band_gap_with_spin_orbit_eV": null}, "structure": {"origin_choice": 2, "cell": {"a": 6.484, "b": 10.425, "c": 12.121}, "sites": [["Ba", "8a", 0.125, 0.125, 0.125], ["Ir", "16g", 0.125, 0.125, 0.5022], ["Si", "16f", 0.125, 0.4461, 0.125]], "relaxed_in": "r²SCAN", "starting_structure": "a calculated one from the Alexandria database"}, "ground_state": {"method": "r²SCAN", "program": "dft", "energy_above_hull_meV_per_atom": 69, "band_gap_eV": 0.0, "band_gap_with_spin_orbit_eV": 0.0, "magnetic_order": "none", "kind_of_order_is_decided_in_this_method": false}, "notes_on_the_results": {"notes": ["HSE06 with spin–orbit coupling wasn't run, since so plain a metal would have no gap with it either.", "The remaining notes are on the crystal's structure and ground state.", "The crystal lies 69 meV per atom above another structure of this formula, one from the Materials Project in space group P2_1/c."]}, "run_times": {"this_property": ["HSE06 single point with band energies (10 atoms, 105 k-points, bands at 13 k-points): 35 s on 16 vCPUs (Intel Xeon)."]}}